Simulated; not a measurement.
{"formula": "Ti3TaMn", "space_group": "C2/m", "property": "electric field gradients and quadrupole couplings", "method": {"name": "r²SCAN", "program": "dft", "known_error": "In our tests on 74 crystals, 83 quadrupole couplings of various elements lay typically 10% from the measured ones, and within 25% four times in five, though small ones can be far off."}, "notes": ["The gradients are for atoms at rest. Vzz is the tensor's principal value of largest size. A coupling is the size of eQVzz/h, for the isotope's tabulated quadrupole moment Q (Stone, IAEA, INDC(NDS)-0833, 2021). A site's number counts its element's sites in the structure's order.", "Spin–orbit coupling is left out, which can move the gradients at and beside Ta. In our tests it moved some heavy elements' by next to nothing, and Bi's in Bi₂Se₃ by over half."], "caution": "Some of these results are doubtful; see the notes after them.", "values": {"sites": {"Ti1": {"Vzz_1e21_V_per_m2": 1.59, "asymmetry": 0.77, "isotope": "49Ti", "quadrupole_coupling_size_MHz": 9.5, "highest_NQR_line_MHz": 1.91}, "Ti2": {"Vzz_1e21_V_per_m2": -1.37, "asymmetry": 0.12, "isotope": "49Ti", "quadrupole_coupling_size_MHz": 8.19, "highest_NQR_line_MHz": 1.75}, "Ti3": {"Vzz_1e21_V_per_m2": -2.74, "asymmetry": 0.93, "isotope": "49Ti", "quadrupole_coupling_size_MHz": 16.4, "highest_NQR_line_MHz": 3.18}, "Ta": {"Vzz_1e21_V_per_m2": 4.61, "asymmetry": 0.32, "isotope": "181Ta", "quadrupole_coupling_size_MHz": 353, "highest_NQR_line_MHz": 74.9}, "Mn": {"Vzz_1e21_V_per_m2": 2.36, "asymmetry": 0.36, "Vzz_axis": "at 38° to its shortest bond (to Ti)", "isotope": "55Mn", "quadrupole_coupling_size_MHz": 18.8, "highest_NQR_line_MHz": 5.52}}}, "structure": {"cell": {"a": 10.286, "b": 3.035, "c": 10.085, "beta": 91.43}, "sites": [["Ti", "4i", 0.038, 0, 0.1871], ["Ti", "4i", 0.1353, 0, 0.461], ["Ti", "4i", 0.3628, 0, 0.0334], ["Ta", "4i", 0.2388, 0, 0.7434], ["Mn", "4i", 0.445, 0, 0.3571]], "relaxed_in": "r²SCAN", "starting_structure": "a calculated one from the Alexandria database"}, "ground_state": {"method": "r²SCAN", "program": "dft", "energy_above_hull_meV_per_atom": 43, "magnetic_order": "none"}, "notes_on_the_results": {"notes": ["By Löwdin's projections, Mn's d orbitals hold 6.06 electrons, and dxy + dx²−y² − (dxz + dyz)/2 − dz² is −0.06, with z along the axis of Vzz. These counts move charge from anions to cations, so they compare only between sites with like neighbours, and to about 0.03 electron. A positive imbalance makes Vzz more positive, but uneven p orbitals, which aren't counted, often outweigh it.", "At Ti1, Ti2, Ti3 and Ta, a coarser mesh of k-points may change the gradient by up to a quarter, or by 0.04 × 10²¹ V/m² where it is small.", "Where the asymmetry is near 1, Vzz's sign and axis say little."]}, "run_times": {"this_property": ["r²SCAN single point with electric field gradients, 2 runs (10 atoms): 26 s (1,176 k-points) and 48 s (2,560 k-points) on 16 vCPUs (AMD EPYC).", "r²SCAN single point (10 atoms, 648 k-points): 21 s on 16 vCPUs (AMD EPYC).", "Together these used 25 vCPU-minutes."]}}